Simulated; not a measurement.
{"formula": "Tl2AuF8", "space_group": "C2/m", "property": "Bader charges", "method": {"name": "r²SCAN, with Bader's analysis of the density", "program": "our DFT code", "known_error": "In our tests on over 100 crystals, our DFT code's and VASP's mean charges of an element differed by 0.01 e in the median, and by about 0.3 e at most, in perchlorates, where our DFT code's match a calculation with all the electrons."}, "notes": ["A Bader charge is not an oxidation state: in a salt it's usually smaller, and in an alloy it also counts how the atoms share the space.", "Our own script averages the atoms' charges, and gives any maximum of the density on a bond between two like atoms of a non-metal or metalloid to those atoms.", "The values leave out spin–orbit coupling.", "The remaining notes are on the crystal's structure and ground state.", "With spin–orbit coupling a gap in r²SCAN is usually too narrow, so it needn't be nearer the real one than the gap without.", "r²SCAN can choose the wrong magnetic order, or give one to a crystal that really has none."], "caution": "The crystal's structure or ground state is in some doubt; see the notes after the results.", "structure": {"cell": {"a": 7.222, "b": 10.857, "c": 4.073, "beta": 101.12}, "sites": [["Tl", "4g", 0, 0.3346, 0], ["Au", "2a", 0, 0, 0], ["F", "4h", 0, 0.267, 0.5], ["F", "4i", 0.3784, 0, 0.7185], ["F", "8j", 0.187, 0.1484, 0.0784]], "relaxed_in": "r²SCAN", "starting_structure": "a calculated one from the Alexandria database"}, "values": {"mean_charges_e": {"Tl": 1.99, "Au": 1.21, "F": -0.65}, "mean_basin_volumes_Å3": {"Tl": 14.2, "Au": 22.5, "F": 13.2}}, "ground_state": {"method": "r²SCAN", "program": "our DFT code", "energy_above_hull_meV_per_atom": 59, "magnetic_order": "antiferromagnetic"}, "notes_on_the_results": {"notes": ["The remaining notes are on the crystal's structure and ground state.", "Without a U, the gap in r²SCAN of a compound with moments on an open d shell can be several times too narrow."]}, "run_times": {"this_property": ["Our DFT code, r²SCAN single point with Bader charges (22 atoms, 300 k-points, spin-polarised): 70 s on 16 vCPUs (Intel Xeon)."]}}